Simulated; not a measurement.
{"material": "amorphous SiO₂/largely crystalline HfO₂ with an oxide layer of 50% B and 50% Sr", "family": "dipole layers between amorphous silica and largely crystalline hafnia", "design": {"dopant": "B", "codopant": "Sr", "share": 50}, "added_cations_1e14_per_cm2": {"B": 3.63, "Sr": 3.63}, "method": "Learned potentials made this structure. NEP89 quenched the two films, and PET-MAD relaxed them, and then, with every mass set to 25 u, melted the middle of the stack at 5000 K, held it at 3200 K for 4.5 ps, cooled it to 1400 K in 9 ps and then to 100 K, and relaxed it. r²SCAN at 500 eV (PAW, Γ point, dipole correction) then relaxed it for up to 12 steps, towards 0.12 eV/Å. Atoms tagged 0 stayed where the potentials put them, and those tagged 2 moved as one body. The undoped stacks' and crystalline oxides' values were calculated beforehand in the DFT code, with the same PAW files. A threshold shift is the vacuum step of a blank, which is the same stack with a layer of HfO₂, less this stack's.", "check_against_measurements": "This method missed its check: for six elements, differences between mean shifts were 0.32 V off, where 0.25 was allowed and predicting no change gives 0.44. That supports a large change's direction, and not its size. The other quantities are unchecked. No measured shift was compared for B. Measured with Sr alone, in other stacks: the most negative of five caps of unknown dose (Kirsch et al., Applied Physics Letters, 2008), whose shifts were 0.25 to 0.6 V in size (Sivasubramani et al., VLSI Symposium 2007).", "limits": "There is no silicon channel, gate metal or fixed charge, and the layer was put at the interface by hand. The potentials have no explicit long-range electrostatics. PET-MAD's energies favour large dipoles more than r²SCAN's do, so it probably exaggerates differences between layers. The slab's free faces can set its gap. The melt's height is fixed by an assumed volume for each oxide, which the added thickness mostly repeats.", "note": "This is one small glass. Its step scatters from glass to glass by 0.6 to 1.2 V, depending on the layer, so only the mean of many is a prediction. A state's shares are as the DFT code divides it among the atoms, and another division would give other shares.", "zero_of_the_shifts": "The blank only adds HfO₂ to HfO₂, which should shift nothing, yet its vacuum step lies 0.26 ± 0.05 V from that of the stack with no layer, for an unknown cause. So the zero of these shifts is unsure by about that much, and those from the blank were mostly more negative than the measured ones.", "threshold_shift_of_all_cells_V": {"mean": -0.779, "standard_error": 0.09, "cells": 127, "mean_from_the_stack_with_no_layer": -0.516}, "r2SCAN": {"vacuum_step_hafnia_less_silica_eV": -2.588, "slab_gap_eV": 2.969, "highest_filled_state_shares": {"O": 0.94, "Si": 0.04, "Hf": 0.0, "B": 0.0, "Sr": 0.02}, "lowest_empty_state_shares": {"O": 0.4, "Si": 0.0, "Hf": 0.6, "B": 0.0, "Sr": 0.0}, "threshold_shift_V": 1.293, "largest_force_left_eV_per_angstrom": 0.073, "dopants": {"B": {"effective_coordination_number": 2.98, "oxygen_bond_angstrom": 1.368, "share_of_its_oxygens_on_Si": 0.36, "share_of_its_oxygens_on_Hf": 0.55}, "Sr": {"effective_coordination_number": 5.22, "oxygen_bond_angstrom": 2.537, "share_of_its_oxygens_on_Si": 0.68, "share_of_its_oxygens_on_Hf": 0.37}}, "Si_O_Si_bridges": 44, "oxygens_on_one_Si": 9, "O_O_bonds": 0}, "structure_from_the_learned_potentials": {"cell_angstrom": [10.5, 10.5, 29.0], "elements": "O O Si O O O O Si O O O Si O O O Si O Si Si O O O O O O O Si O Si Si O O O Si O O Si O Si O Si O O O O Si O O Si O Si O O O O Si O O Si O O Si Si O O Si Si O Si Si O O O O Hf O O O O O O O O O Hf Hf O Hf Hf O O Hf O Hf O O O Hf O Hf Hf O O O O O O Hf Hf O O O Hf Hf O O Hf O Hf O O Hf O O O Hf O O O O Hf Hf O Hf O O O Hf O O O O Hf Hf B O B Sr O O O B O O Sr O Sr O O Sr O B", "tags": "100010011000011001001011001001101010111110011001111100111000010011110011221211122212221211122112112121212221221112121211222212211112221121112121111111111111111111", "positions_angstrom": [[6.329, 9.064, 9.982], [10.329, 9.98, 5.542], [3.38, 1.358, 6.245], [6.757, 5.049, 8.439], [0.291, 9.181, 10.254], [6.169, 8.656, 5.742], [4.841, 9.188, 7.924], [8.36, 0.391, 13.106], [5.148, 5.766, 13.406], [3.032, 5.545, 5.317], [8.821, 7.913, 5.618], [7.364, 7.682, 6.285], [7.902, 3.769, 6.47], [8.568, 7.775, 10.316], [3.169, 2.204, 10.474], [0.332, 0.782, 6.36], [10.494, 8.426, 7.65], [4.169, 2.089, 9.242], [10.331, 9.633, 8.739], [9.469, 2.91, 8.466], [9.442, 4.187, 10.977], [4.723, 3.605, 9.066], [5.809, 5.332, 10.883], [5.25, 0.89, 9.519], [10.488, 4.592, 6.762], [1.016, 7.548, 5.351], [10.254, 3.487, 9.827], [3.54, 8.05, 5.979], [9.413, 3.357, 6.905], [6.351, 5.426, 12.42], [1.837, 3.049, 12.677], [0.295, 0.471, 7.964], [0.564, 2.19, 10.499], [10.304, 8.426, 6.02], [8.798, 9.82, 11.988], [1.853, 0.997, 5.924], [3.205, 9.786, 11.863], [7.462, 6.636, 12.531], [5.317, 0.832, 13.588], [7.225, 4.097, 12.785], [1.887, 2.021, 11.44], [9.912, 2.078, 6.038], [6.963, 6.157, 5.981], [6.926, 3.063, 10.343], [0.879, 4.562, 9.225], [3.625, 4.202, 6.083], [1.872, 6.428, 7.482], [3.66, 9.425, 10.314], [7.706, 8.638, 9.24], [4.618, 10.345, 12.478], [6.072, 4.277, 9.675], [2.04, 0.443, 11.951], [3.558, 1.579, 7.852], [3.666, 2.724, 5.393], [8.367, 1.832, 12.332], [4.976, 9.791, 9.429], [6.888, 0.169, 13.733], [4.324, 0.111, 5.778], [2.386, 6.914, 5.998], [5.187, 4.408, 6.45], [7.48, 7.823, 7.884], [9.592, 8.625, 11.235], [4.714, 9.126, 6.323], [2.556, 3.998, 7.306], [2.852, 8.537, 12.789], [8.804, 6.95, 13.392], [7.059, 2.724, 11.912], [4.412, 1.992, 14.426], [6.7, 4.818, 6.827], [1.29, 4.928, 7.718], [10.011, 7.637, 12.481], [8.699, 9.888, 8.919], [6.417, 5.732, 23.619], [1.167, 8.486, 21.858], [2.768, 3.318, 18.017], [1.159, 5.758, 21.667], [1.505, 6.339, 15.376], [1.125, 4.518, 17.903], [9.923, 4.785, 20.105], [4.671, 8.488, 21.847], [4.67, 0.513, 21.662], [6.417, 0.482, 23.614], [6.827, 8.178, 16.263], [2.915, 5.734, 23.613], [9.92, 9.606, 22.156], [8.165, 1.769, 23.251], [2.734, 7.005, 19.308], [8.166, 7.018, 23.249], [1.179, 0.62, 19.422], [8.022, 7.456, 18.918], [9.743, 1.856, 19.314], [4.667, 1.771, 23.245], [4.666, 3.237, 21.856], [9.834, 8.767, 18.016], [6.398, 4.89, 19.936], [9.917, 8.171, 23.683], [3.301, 8.848, 16.208], [8.135, 0.741, 19.606], [6.415, 8.173, 23.67], [4.533, 5.677, 19.444], [4.667, 7.023, 23.24], [9.515, 0.451, 14.249], [6.415, 2.923, 23.68], [6.483, 1.818, 19.37], [1.163, 3.234, 21.856], [9.914, 5.729, 23.619], [8.173, 8.483, 21.858], [10.428, 5.719, 16.239], [9.912, 4.353, 22.149], [9.914, 2.921, 23.676], [5.024, 7.407, 18.536], [8.124, 9.987, 18.031], [8.202, 5.532, 19.368], [2.913, 4.354, 22.149], [9.951, 9.806, 19.935], [2.92, 8.172, 23.67], [3.205, 8.68, 18.287], [9.92, 0.48, 23.628], [9.973, 2.889, 17.399], [0.154, 6.905, 18.245], [2.914, 2.922, 23.676], [2.92, 9.605, 22.145], [8.172, 0.507, 21.671], [4.668, 5.758, 21.663], [6.444, 9.766, 20.068], [1.165, 1.769, 23.248], [2.921, 0.481, 23.612], [2.823, 4.503, 19.999], [8.184, 8.143, 14.35], [3.087, 0.688, 15.98], [4.842, 0.759, 19.621], [6.417, 4.354, 22.15], [8.163, 3.23, 21.856], [1.164, 7.02, 23.247], [9.112, 7.458, 16.408], [4.347, 4.53, 17.907], [8.164, 5.757, 21.667], [1.16, 5.744, 19.541], [3.17, 1.837, 19.343], [1.29, 9.496, 18.183], [1.162, 0.511, 21.667], [10.113, 9.834, 16.23], [6.423, 9.606, 22.145], [6.528, 8.691, 18.219], [8.03, 7.928, 15.711], [5.758, 2.006, 12.465], [3.536, 1.887, 15.471], [1.254, 8.598, 14.535], [8.785, 4.574, 17.706], [1.206, 1.865, 17.816], [2.995, 9.867, 19.994], [9.533, 0.421, 15.667], [3.09, 3.038, 16.028], [4.894, 10.126, 14.921], [9.951, 3.594, 13.217], [4.839, 9.993, 18.05], [3.119, 4.585, 14.113], [9.053, 1.49, 16.35], [9.426, 5.802, 14.293], [5.51, 8.189, 13.678], [10.493, 3.793, 15.686], [3.816, 10.036, 15.724]]}, "structure_after_r2SCAN": {"cell_angstrom": [10.5, 10.5, 29.0], "elements": "O O Si O O O O Si O O O Si O O O Si O Si Si O O O O O O O Si O Si Si O O O Si O O Si O Si O Si O O O O Si O O Si O Si O O O O Si O O Si O O Si Si O O Si Si O Si Si O O O O Hf O O O O O O O O O Hf Hf O Hf Hf O O Hf O Hf O O O Hf O Hf Hf O O O O O O Hf Hf O O O Hf Hf O O Hf O Hf O O Hf O O O Hf O O O O Hf Hf O Hf O O O Hf O O O O Hf Hf B O B Sr O O O B O O Sr O Sr O O Sr O B", "tags": "100010011000011001001011001001101010111110011001111100111000010011110011221211122212221211122112112121212221221112121211222212211112221121112121111111111111111111", "positions_angstrom": [[6.344, 9.052, 9.989], [10.329, 9.98, 5.542], [3.38, 1.358, 6.245], [6.757, 5.049, 8.439], [0.346, 9.136, 10.216], [6.169, 8.656, 5.742], [4.841, 9.188, 7.924], [8.45, 0.357, 13.001], [5.21, 5.714, 13.424], [3.032, 5.545, 5.317], [8.821, 7.913, 5.618], [7.364, 7.682, 6.285], [7.902, 3.769, 6.47], [8.588, 7.726, 10.28], [3.203, 2.149, 10.479], [0.332, 0.782, 6.36], [10.494, 8.426, 7.65], [4.19, 2.075, 9.232], [10.331, 9.633, 8.739], [9.469, 2.91, 8.466], [9.475, 4.131, 10.989], [4.723, 3.605, 9.066], [5.81, 5.264, 10.899], [5.283, 0.884, 9.491], [10.488, 4.592, 6.762], [1.016, 7.548, 5.351], [10.282, 3.454, 9.817], [3.54, 8.05, 5.979], [9.413, 3.357, 6.905], [6.386, 5.335, 12.42], [1.848, 2.972, 12.665], [0.295, 0.471, 7.964], [0.595, 2.142, 10.472], [10.304, 8.426, 6.02], [8.904, 9.74, 11.952], [1.853, 0.997, 5.924], [3.255, 9.732, 11.813], [7.514, 6.532, 12.494], [5.419, 0.784, 13.47], [7.243, 3.99, 12.757], [1.91, 1.952, 11.422], [9.912, 2.078, 6.038], [6.963, 6.157, 5.981], [6.995, 3.052, 10.245], [0.894, 4.541, 9.226], [3.625, 4.202, 6.083], [1.872, 6.428, 7.482], [3.662, 9.416, 10.257], [7.715, 8.624, 9.24], [4.677, 10.274, 12.412], [6.084, 4.258, 9.654], [2.074, 0.374, 11.956], [3.558, 1.579, 7.852], [3.666, 2.724, 5.393], [8.449, 1.769, 12.188], [5.002, 9.786, 9.413], [6.993, 0.134, 13.65], [4.324, 0.111, 5.778], [2.386, 6.914, 5.998], [5.187, 4.408, 6.45], [7.48, 7.823, 7.884], [9.658, 8.544, 11.171], [4.714, 9.126, 6.323], [2.556, 3.998, 7.306], [2.946, 8.458, 12.722], [8.875, 6.879, 13.297], [7.138, 2.665, 11.794], [4.542, 1.984, 14.273], [6.7, 4.818, 6.827], [1.29, 4.928, 7.718], [10.092, 7.526, 12.385], [8.707, 9.883, 8.953], [6.624, 5.858, 23.468], [1.374, 8.612, 21.707], [2.974, 3.414, 17.857], [1.365, 5.885, 21.516], [1.598, 6.45, 15.234], [1.331, 4.608, 17.768], [10.121, 4.884, 19.962], [4.877, 8.614, 21.695], [4.876, 0.639, 21.51], [6.624, 0.608, 23.463], [6.978, 8.226, 16.138], [3.121, 5.86, 23.462], [10.126, 9.732, 22.005], [8.372, 1.895, 23.1], [2.934, 7.086, 19.172], [8.372, 7.144, 23.097], [1.379, 0.718, 19.272], [8.209, 7.565, 18.79], [9.936, 1.956, 19.185], [4.874, 1.897, 23.094], [4.872, 3.363, 21.705], [10.018, 8.858, 17.882], [6.603, 4.994, 19.784], [10.123, 8.297, 23.532], [3.415, 8.877, 16.1], [8.331, 0.83, 19.447], [6.621, 8.3, 23.519], [4.732, 5.77, 19.286], [4.873, 7.149, 23.089], [9.607, 0.499, 14.142], [6.621, 3.049, 23.529], [6.684, 1.905, 19.182], [1.369, 3.36, 21.704], [10.12, 5.855, 23.468], [8.379, 8.609, 21.707], [10.55, 5.796, 16.11], [10.119, 4.479, 21.997], [10.12, 3.047, 23.525], [5.22, 7.508, 18.412], [8.311, 10.076, 17.879], [8.406, 5.643, 19.222], [3.12, 4.48, 21.997], [10.131, 9.913, 19.798], [3.127, 8.299, 23.518], [3.394, 8.762, 18.16], [10.127, 0.607, 23.476], [10.174, 2.98, 17.266], [0.321, 6.99, 18.124], [3.121, 3.048, 23.524], [3.126, 9.732, 21.993], [8.379, 0.633, 21.519], [4.874, 5.884, 21.512], [6.64, 9.877, 19.921], [1.372, 1.896, 23.096], [3.128, 0.608, 23.461], [3.028, 4.594, 19.856], [8.294, 8.124, 14.209], [3.138, 0.705, 15.768], [5.048, 0.852, 19.458], [6.623, 4.48, 21.999], [8.37, 3.356, 21.705], [1.37, 7.146, 23.096], [9.283, 7.57, 16.275], [4.523, 4.666, 17.732], [8.371, 5.883, 21.515], [1.358, 5.83, 19.386], [3.388, 1.938, 19.181], [1.476, 9.584, 18.079], [1.369, 0.637, 21.515], [10.299, 9.939, 16.118], [6.63, 9.732, 21.994], [6.711, 8.789, 18.066], [8.177, 7.978, 15.575], [5.85, 1.89, 12.29], [3.652, 1.902, 15.297], [1.312, 8.695, 14.379], [8.999, 4.686, 17.565], [1.4, 1.957, 17.687], [3.209, 9.97, 19.853], [9.685, 0.504, 15.55], [3.271, 3.061, 15.891], [5.019, 10.134, 14.839], [9.984, 3.493, 13.198], [5.022, 10.086, 17.892], [3.082, 4.651, 13.97], [9.235, 1.589, 16.23], [9.466, 5.759, 14.256], [5.566, 8.135, 13.644], [10.732, 3.859, 15.576], [3.906, 10.064, 15.586]]}, "run_times": ["melt and quench of 2 cells with the learned potential PET-MAD, 64 runs (162 atoms): 2,868 to 6,389 s each on 4 vCPUs (AMD EPYC).", "r²SCAN relaxation, 128 runs (162 atoms): 114 to 1,656 s each on 16 vCPUs (AMD EPYC, Intel Xeon).", "HSE06 single point, 4 runs (162 atoms): 556 to 766 s each on 16 vCPUs (AMD EPYC, Intel Xeon)."]}